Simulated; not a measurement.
{"formula": "ZnTeF6", "space_group": "R-3", "property": "large polarons", "method": {"name": "r²SCAN, by Fröhlich's model and Feynman's solution of it, from the band masses, the Born charges and the vibrations at Γ", "program": "dft", "known_error": "In our tests on six simple semiconductors and halides, the electrons' coupling lay within 20% of the value that follows from measurements in five (listed by Devreese, arXiv:cond-mat/0004497) and was half of it in CuCl (whose measured phonon we took from memory), and holes, edges of d or f bands and compounds of Pb, Bi or Po weren't tested."}, "notes": ["Spin–orbit coupling is left out. Where an edge is made of the levels of Te, other than s levels, it can change that carrier's mass severalfold, and the other values change with the mass.", "Masses are in electron masses, at the polar phonons' energy from each band edge, and α is the Fröhlich coupling. The model leaves out short-range forces, which can trap a carrier whatever its α.", "Here k is in the reciprocal vectors of the cell that is given.", "The remaining notes are on the crystal's structure and ground state.", "The gap of a halide in r²SCAN is typically 25 to 35% too narrow, by our tests.", "With spin–orbit coupling a gap in r²SCAN is usually too narrow, so it needn't be nearer the real one than the gap without."], "caution": "Some of these results are doubtful; see the notes after them.", "values": {"electron_frohlich_coupling": null, "electron_polaron_binding_meV": null, "electron_polaron_mass_m_e": null, "hole_frohlich_coupling": 5.7, "hole_polaron_binding_meV": null, "hole_polaron_mass_m_e": null, "mean_longitudinal_polar_phonon_meV": 57}, "structure": {"cell": {"a": 5.262, "c": 14.37}, "sites": [["Zn", "3a", 0, 0, 0], ["Te", "3b", 0, 0, 0.5], ["F", "18f", 0.0064, 0.3725, 0.749]], "relaxed_in": "r²SCAN", "starting_structure": "a calculated one, made by putting other elements into a structure from the Materials Project or the Crystallography Open Database and relaxing it with the learned potential PET-OMat"}, "ground_state": {"method": "r²SCAN", "program": "dft", "energy_above_hull_meV_per_atom": 103, "magnetic_order": "none"}, "notes_on_the_results": {"notes": ["ε∞ is 2.76 and ε₀ is 12.0, and 1/ε∞ − 1/ε₀, as a mean over directions, is 0.279. The longitudinal polar modes that screen most lie between 33 and 66 meV.", "Electrons, at the zone-boundary point k = (0.5, 0, 0.5): the conductivity mass is 1.0, and α uses ⟨√m⟩² = 1.0. Summed over the polar modes, α is 4.51, and with a mean phonon of 57 meV the length √(ħ/2mω) is 8.0 Å. The polaron is bound by 273 meV, and its mass is 3.4. None of these numbers for the electrons counts as a value, since in r²SCAN another valley at a point near k = (0, 0, 1.5), or a flat stretch of the band, lies within 0.05 eV of their edge, and the model leaves that out.", "Holes, at the zone-boundary point k = (0, 0.5, 1): the conductivity mass is 1.4, and α uses ⟨√m⟩² = 1.7. Summed over the polar modes, α is 5.70, and with a mean phonon of 57 meV the length √(ħ/2mω) is 6.3 Å. The polaron is bound by 357 meV, and its mass is 20. With the band's anisotropy, the coupling is taken to add to the polaron's mass as α = 6.99 would in a round band. By direction and band, the masses run from about 0.67 to 3.6 or more, so one mass stands for them only roughly. The polaron's binding and mass count as no value, since so strongly coupled a carrier may well trap itself and hop, which a large polaron's model doesn't describe."]}, "run_times": {"this_property": ["r²SCAN DFPT Γ-point phonons, permittivity and Born charges with their ground state (8 atoms, 98 k-points, further k-points of its own for the field's response): 8 s on 16 vCPUs (AMD EPYC).", "r²SCAN single point with band energies, 5 runs (8 atoms, 98 k-points): from 7 s (bands at 7 k-points) to 25 s (bands at 189 k-points) on 4 vCPUs (Intel Xeon), summing to 71 s.", "Together these used 6.9 vCPU-minutes."]}}